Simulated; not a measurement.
{"formula": "Zr3Cu4Al2", "space_group": "C2/m", "property": "relaxed structure and formation energy", "method": {"name": "r²SCAN", "program": "dft", "known_error": "On alloys and other crystals with few anions or none in our tests, it missed measured formation enthalpies by 0.05 eV per atom and volumes by 1.5% on average. Its competing phases and elements may have used any of our builds. Put on one zero, their energies agreed within 0.13 meV per atom in nine of ten, but about one magnetic run in fifty ended in another state."}, "notes": ["A learned potential took the relaxation's first steps, and DFT finished it. No distortion of lower symmetry was looked for, except any that an order of spins or orbitals brings, so the crystal may be unstable against one.", "The hull is built from a list of measured and predicted phases of these elements, in the same method. Most of those were relaxed by a learned potential and then loosely by DFT, which in a few left the potential's cell as it was.", "In our tests the cohesive energies of 22 transition metals missed by 0.4 eV per atom on average, and a compound carries its elements' errors in proportion.", "The states at the Fermi level are averaged over about 0.1 eV.", "A label such as Zr1 counts that element's sites, in the structure's order.", "The formation energy is relative to ω-Zr (lower in r²SCAN than its usual form), fcc Cu and fcc Al.", "Our list of phases has no other structure of this formula, so none was compared."], "values": {"formation_energy_eV_per_atom": -0.298, "energy_above_hull_meV_per_atom": 79, "cohesive_energy_eV_per_atom": 4.72, "band_gap_eV": 0.0, "states_at_fermi_level_per_eV_per_atom": 0.7, "unenhanced_sommerfeld_coefficient_mJ_per_K2_per_mol_of_atoms": 1.65, "density_g_per_cm3": 6.53, "volume_Å3_per_atom": 16.44, "magnetic_order": "none", "dimensions_of_bonding": 3, "is_polar": false, "nearest_neighbours_Å": {"Cu–Al": 2.44, "Zr–Cu": 2.68}, "neighbours": {"Zr1": "8 Cu (4 at 2.85, 2 at 3.05 and 2 at 3.10 Å), 4 Al at 2.99 Å and 2 Zr at 3.23 Å", "Zr2": "8 Cu at 2.68 to 3.04 Å, 4 Al (1 at 2.88, 2 at 2.94 and 1 at 3.02 Å) and 2 Zr at 3.18 and 3.23 Å", "Cu1": "3 Al (2 at 2.44 and 1 at 2.70 Å), 1 Cu at 2.53 Å and 6 Zr at 2.83 to 3.10 Å", "Cu2": "1 Al at 2.44 Å, 2 Cu at 2.46 Å and 6 Zr at 2.68 to 3.05 Å", "Al": "4 Cu (3 at 2.44 and 1 at 2.70 Å) and 6 Zr at 2.88 to 3.02 Å"}, "shortest_distances_of_other_pairs_Å": {"Al–Al": 3.71}, "lowest_mixture_of_other_formulas": [{"formula": "ZrCuAl", "space_group": "P-62m", "share_of_atoms": 0.667, "formation_energy_eV_per_atom": -0.475, "structure_is_from": "Alexandria"}, {"formula": "Zr3Cu8", "space_group": "Pnma", "share_of_atoms": 0.188, "formation_energy_eV_per_atom": -0.181, "structure_is_from": "the Materials Project"}, {"formula": "Zr7Cu10", "space_group": "Cmce", "share_of_atoms": 0.145, "formation_energy_eV_per_atom": -0.183, "structure_is_from": "the Materials Project"}], "energy_above_that_mixture_meV_per_atom": 79}, "structure": {"cell": {"a": 9.878, "b": 4.176, "c": 7.987, "beta": 116.09}, "sites": [["Zr", "2a", 0, 0, 0], ["Zr", "4i", 0.3462, 0, 0.3142], ["Cu", "4i", 0.0876, 0, 0.4229], ["Cu", "4i", 0.2903, 0, 0.9535], ["Al", "4i", 0.3693, 0, 0.7036]], "relaxed_in": "r²SCAN", "before_relaxation": {"source": "a calculated one from the Alexandria database", "space_group": "C2/m", "cell": {"a": 9.879, "b": 4.238, "c": 8.073, "beta": 116.97}, "sites": [["Zr", "2a", 0, 0, 0], ["Zr", "4i", 0.3446, 0, 0.3175], ["Cu", "4i", 0.0859, 0, 0.4197], ["Cu", "4i", 0.2916, 0, 0.9549], ["Al", "4i", 0.3732, 0, 0.708]]}}, "notes_on_the_results": {"notes": ["No lower state came from starting with parallel or opposed spins. The first, coarse run had moments, which died in the relaxation."]}, "run_times": {"relaxation_and_ground_state": ["The learned potential PET-MAD, first guess at the structure, which DFT may not use (9 atoms): 14 s on 4 vCPUs (Intel Xeon).", "r²SCAN single point, 3 runs (9 atoms): from 13 s (240 k-points, light settings) to 15 s (72 k-points, spin-polarised) on 4 vCPUs (AMD EPYC), summing to 42 s.", "r²SCAN single point, 10 runs: from 10 s (9 atoms, 240 k-points, spin-polarised, light settings) to 25 s (18 atoms, 120 k-points, spin-polarised, light settings) on 16 vCPUs (AMD EPYC), summing to 2.5 min.", "r²SCAN relaxation, 2 runs (9 atoms, 288 k-points, spin-polarised, 8 steps): 48 to 49 s each on 16 vCPUs (AMD EPYC).", "r²SCAN single point with band energies (9 atoms, 288 k-points, bands at 432 k-points): 13 s on 16 vCPUs (AMD EPYC).", "Together these used 74 vCPU-minutes."]}}